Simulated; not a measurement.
{"formula": "Ba8PtP2", "space_group": "C2/m", "property": "relaxed structure and formation energy", "method": {"name": "r²SCAN", "program": "our DFT code", "known_error": "On alloys and other crystals with few anions or none in our tests, it missed measured formation enthalpies by 0.05 eV per atom and volumes by 1.5% on average. Its competing phases and elements may have used any of our builds. Put on one zero, their energies agreed within 0.13 meV per atom in nine of ten, but about one magnetic run in fifty ended in another state."}, "notes": ["A learned potential took the relaxation's first steps, and DFT finished it. No distortion of lower symmetry was looked for, except any that an order of spins or orbitals brings, so the crystal may be unstable against one.", "The values with spin–orbit coupling rest on a further run, with no atom moved and the spins started along c. All the others leave it out. In our tests on six compounds, our DFT code and VASP differed by 0.01 eV per atom on average in the coupling's effect on the formation energy.", "The hull is built from a list of measured and predicted phases of these elements, in the same method. Most of those were relaxed by a learned potential and then loosely by DFT, which in a few left the potential's cell as it was.", "In our tests the cohesive energies of 22 transition metals missed by 0.4 eV per atom on average, and a compound carries its elements' errors in proportion.", "The states at the Fermi level are averaged over about 0.1 eV.", "A label such as Ba1 counts that element's sites, in the structure's order.", "The formation energy is relative to bcc Ba, fcc Pt and black P (measured enthalpies usually start from red P or else from white P, which lies higher).", "Our list of phases has no other structure of this formula, so none was compared.", "r²SCAN can give a metal moments that are too large, or that the real one lacks, and can choose the wrong order."], "caution": "Some of these results are doubtful; see the notes after them.", "structure": {"cell": {"a": 13.662, "b": 9.96, "c": 8.025, "beta": 108.08}, "sites": [["Ba", "4i", 0.143, 0, 0.7554], ["Ba", "4i", 0.4351, 0, 0.2624], ["Ba", "8j", 0.1471, 0.2069, 0.2574], ["Pt", "2a", 0, 0, 0], ["P", "4i", 0.3075, 0, 0.534]], "relaxed_in": "r²SCAN", "before_relaxation": {"source": "a calculated one from the Alexandria database", "space_group": "C2/m", "cell": {"a": 13.86, "b": 9.857, "c": 8.008, "beta": 107.54}, "sites": [["Ba", "4i", 0.1374, 0, 0.7448], ["Ba", "4i", 0.4297, 0, 0.2571], ["Ba", "8j", 0.1504, 0.2089, 0.2491], ["Pt", "2a", 0, 0, 0], ["P", "4i", 0.3105, 0, 0.533]]}}, "values": {"formation_energy_eV_per_atom": -0.708, "energy_above_hull_meV_per_atom": 69, "cohesive_energy_eV_per_atom": 3.32, "band_gap_eV": 0.0, "states_at_fermi_level_per_eV_per_atom": 0.47, "unenhanced_sommerfeld_coefficient_mJ_per_K2_per_mol_of_atoms": 1.1, "density_g_per_cm3": 4.34, "volume_Å3_per_atom": 47.18, "magnetic_order": "ferromagnetic", "kind_of_order_is_decided_in_this_method": true, "net_moment_μB_per_formula_unit": 1.94, "formation_energy_with_spin_orbit_eV_per_atom": -0.695, "band_gap_with_spin_orbit_eV": 0.0, "states_at_fermi_level_with_spin_orbit_per_eV_per_atom": 0.5, "dimensions_of_bonding": 3, "is_polar": false, "nearest_neighbours_Å": {"Ba–Pt": 3.16, "Ba–P": 3.18}, "neighbours": {"Ba1": "1 Pt at 3.17 Å, 1 P at 3.27 Å (Pt–Ba–P 175°) and 2 Ba at 4.12 Å", "Ba2": "2 P at 3.18 and 3.39 Å (112° apart)", "Ba3": "1 Pt at 3.16 Å, 2 P at 3.31 and 3.33 Å and 4 Ba at 4.12 Å", "Pt": "6 Ba (4 at 3.16 and 2 at 3.17 Å) [octahedron, angles 81 to 99°]", "P": "7 Ba at 3.18 to 3.39 Å"}, "shortest_distances_of_other_pairs_Å": {"Ba–Ba": 3.67}, "lowest_mixture_of_other_formulas": [{"formula": "Ba5P3", "space_group": "P6_3/mcm", "share_of_atoms": 0.485, "formation_energy_eV_per_atom": -1.168, "structure_is_by_analogy": true}, {"formula": "Ba4Pt", "space_group": "P2/m", "share_of_atoms": 0.455, "formation_energy_eV_per_atom": -0.463, "structure_is_from": "OQMD"}, {"formula": "Ba", "share_of_atoms": 0.061}], "energy_above_that_mixture_meV_per_atom": 69}, "notes_on_the_results": {"notes": ["A distortion to a lower symmetry shifts atoms by up to 0.05 Å, which is averaged out in the structure that is given."]}, "run_times": {"relaxation_and_ground_state": ["The learned potential PET-MAD, first guess at the structure, which DFT may not use (11 atoms): 11 s on 4 vCPUs (AMD EPYC).", "Our DFT code, r²SCAN single point, 2 runs (11 atoms): 20 s (75 k-points, light settings) and 41 s (24 k-points, spin-polarised) on 4 vCPUs (Intel Xeon).", "Our DFT code, r²SCAN single point, 9 runs (spin-polarised, light settings): from 16 s (11 atoms, 72 k-points) to 75 s (22 atoms, 36 k-points) on 16 vCPUs, summing to 6.7 min.", "Our DFT code, r²SCAN relaxation, 7 runs (11 atoms): from 12 s (75 k-points, 6 steps) to 4.5 min (80 k-points, spin-polarised, 10 steps) on 16 vCPUs, summing to 11 min.", "Our DFT code, r²SCAN single point with band energies (11 atoms, 175 k-points, bands at 162 k-points, spin-polarised): 92 s on 16 vCPUs (AMD EPYC).", "Our DFT code, r²SCAN single point with density of states (11 atoms, 36 k-points, 288-point k-mesh for the density of states, spin-polarised): 72 s on 16 vCPUs (Intel Xeon).", "Our DFT code, r²SCAN+SOC single point with density of states (11 atoms, 36 k-points, 288-point k-mesh for the density of states): 4.8 min on 16 vCPUs (Intel Xeon).", "Together these used 6.7 vCPU-hours."]}}